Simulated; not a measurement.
{"material": "amorphous SiO₂/largely crystalline HfO₂ with an oxide layer of 75% Ac and 25% Sr", "family": "dipole layers between amorphous silica and largely crystalline hafnia", "design": {"dopant": "Ac", "codopant": "Sr", "share": 25}, "added_cations_1e14_per_cm2": {"Ac": 5.44, "Sr": 1.81}, "method": "Learned potentials made this structure. NEP89 quenched the two films, and PET-MAD relaxed them, and then, with every mass set to 25 u, melted the middle of the stack at 5000 K, held it at 3200 K for 4.5 ps, cooled it to 1400 K in 9 ps and then to 100 K, and relaxed it. r²SCAN at 500 eV (PAW, Γ point, dipole correction) then relaxed it for up to 12 steps, towards 0.12 eV/Å. Atoms tagged 0 stayed where the potentials put them, and those tagged 2 moved as one body. The undoped stacks' and crystalline oxides' values were calculated beforehand in the DFT code, with the same PAW files. A threshold shift is the vacuum step of a blank, which is the same stack with a layer of HfO₂, less this stack's.", "check_against_measurements": "This method missed its check: for six elements, differences between mean shifts were 0.32 V off, where 0.25 was allowed and predicting no change gives 0.44. That supports a large change's direction, and not its size. The other quantities are unchecked. No measured shift was compared for Ac. Measured with Sr alone, in other stacks: the most negative of five caps of unknown dose (Kirsch et al., Applied Physics Letters, 2008), whose shifts were 0.25 to 0.6 V in size (Sivasubramani et al., VLSI Symposium 2007).", "limits": "There is no silicon channel, gate metal or fixed charge, and the layer was put at the interface by hand. The potentials have no explicit long-range electrostatics. PET-MAD's energies favour large dipoles more than r²SCAN's do, so it probably exaggerates differences between layers. The slab's free faces can set its gap. The melt's height is fixed by an assumed volume for each oxide, which the added thickness mostly repeats.", "note": "This is one small glass. Its step scatters from glass to glass by 0.6 to 1.2 V, depending on the layer, so only the mean of many is a prediction. A state's shares are as the DFT code divides it among the atoms, and another division would give other shares.", "zero_of_the_shifts": "The blank only adds HfO₂ to HfO₂, which should shift nothing, yet its vacuum step lies 0.26 ± 0.05 V from that of the stack with no layer, for an unknown cause. So the zero of these shifts is unsure by about that much, and those from the blank were mostly more negative than the measured ones.", "threshold_shift_of_all_cells_V": {"mean": -0.721, "standard_error": 0.079, "cells": 128, "mean_from_the_stack_with_no_layer": -0.456}, "r2SCAN": {"vacuum_step_hafnia_less_silica_eV": -1.346, "slab_gap_eV": 3.852, "highest_filled_state_shares": {"O": 0.93, "Si": 0.04, "Hf": 0.01, "Ac": 0.01, "Sr": 0.02}, "lowest_empty_state_shares": {"O": 0.39, "Si": 0.0, "Hf": 0.61, "Ac": 0.0, "Sr": 0.0}, "threshold_shift_V": 0.056, "largest_force_left_eV_per_angstrom": 1.038, "dopants": {"Ac": {"effective_coordination_number": 6.17, "oxygen_bond_angstrom": 2.543, "share_of_its_oxygens_on_Si": 0.48, "share_of_its_oxygens_on_Hf": 0.56}, "Sr": {"effective_coordination_number": 4.47, "oxygen_bond_angstrom": 2.466, "share_of_its_oxygens_on_Si": 0.56, "share_of_its_oxygens_on_Hf": 0.44}}, "Si_O_Si_bridges": 42, "oxygens_on_one_Si": 12, "O_O_bonds": 0}, "structure_from_the_learned_potentials": {"cell_angstrom": [10.5, 10.5, 30.0], "elements": "O Si O Si O O O Si Si Si Si O O O O O O O Si O O O O O O O O Si Si O O O Si Si Si Si O O O O O Si O Si Si O O Si O O O Si Si Si O O Si O O O O O O O O O O Si Si O O Si O O O Hf Hf O O O O Hf Hf O O Hf O O O Hf Hf O Hf O O O O O O Hf Hf Hf O Hf Hf O O O O O O O O O Hf Hf Hf O O O O Hf Hf O O O Hf O O Hf O Hf Hf O Hf O O O O Hf O O O O O O Ac Ac O O O Ac O Sr O O O O O Ac Ac Sr Ac", "tags": "0001110010001000011100110010001011000011000011100001111111001111101111101221112211222212211111211122221112111111111222212222221111212121221222221111111111111111111", "positions_angstrom": [[5.39, 8.342, 5.993], [2.246, 3.444, 6.077], [2.34, 6.485, 8.061], [2.625, 8.833, 11.601], [9.076, 4.974, 10.785], [6.32, 8.758, 13.203], [1.194, 2.421, 5.359], [0.856, 8.887, 6.575], [8.961, 3.972, 9.489], [4.861, 2.137, 6.691], [2.404, 6.354, 6.432], [0.125, 1.775, 7.684], [9.565, 9.343, 10.755], [1.341, 10.381, 6.138], [5.27, 7.155, 8.309], [6.27, 3.005, 6.703], [5.158, 4.375, 8.552], [3.621, 3.665, 10.489], [1.814, 1.186, 11.31], [5.914, 6.366, 12.268], [3.773, 2.955, 5.784], [7.704, 4.504, 8.587], [4.888, 7.918, 15.232], [3.197, 4.583, 13.179], [3.962, 6.274, 6.063], [1.108, 8.76, 8.173], [2.575, 8.065, 10.186], [6.443, 4.4, 7.556], [5.823, 9.786, 6.607], [7.312, 9.922, 6.018], [7.432, 0.252, 10.484], [1.628, 7.661, 5.837], [6.278, 3.401, 15.887], [7.368, 1.869, 10.672], [0.986, 2.712, 8.664], [5.941, 8.342, 9.164], [6.418, 5.698, 6.564], [5.719, 9.681, 8.235], [2.855, 10.438, 11.347], [1.163, 8.736, 12.356], [4.353, 1.982, 8.243], [0.433, 1.247, 6.181], [5.031, 0.62, 6.133], [8.786, 10.09, 6.571], [10.323, 9.705, 12.176], [5.36, 8.468, 10.654], [3.748, 8.14, 12.535], [1.553, 7.498, 9.074], [9.752, 8.802, 6.308], [9.444, 0.815, 5.719], [1.853, 4.984, 5.742], [2.709, 3.918, 11.823], [0.067, 5.699, 11.156], [5.355, 7.85, 12.178], [0.4, 0.719, 11.917], [2.374, 2.351, 12.305], [6.368, 8.251, 14.84], [5.918, 2.449, 10.254], [0.121, 3.906, 9.312], [8.699, 10.322, 8.186], [7.57, 8.294, 9.378], [7.671, 2.352, 12.156], [4.955, 4.29, 15.786], [0.389, 6.72, 9.921], [1.633, 1.801, 9.833], [2.088, 3.343, 7.676], [1.343, 4.7, 11.386], [8.38, 9.686, 9.668], [4.696, 3.09, 9.414], [8.569, 2.436, 9.734], [1.246, 0.754, 17.0], [5.295, 6.881, 6.707], [6.031, 7.641, 21.002], [7.725, 0.605, 24.637], [7.397, 9.355, 22.823], [4.817, 5.788, 20.465], [7.314, 7.858, 19.244], [0.52, 9.259, 18.79], [10.166, 0.61, 24.586], [4.868, 9.361, 22.627], [2.998, 9.776, 19.5], [2.293, 4.084, 19.489], [1.035, 4.105, 23.112], [2.474, 4.104, 24.638], [4.916, 7.609, 24.585], [8.871, 5.855, 24.212], [8.771, 4.237, 20.708], [7.725, 4.105, 24.641], [2.148, 2.355, 22.824], [9.934, 2.564, 20.492], [8.718, 6.203, 16.496], [3.184, 2.095, 19.346], [7.403, 4.1, 19.126], [5.728, 9.056, 18.785], [2.475, 0.604, 24.638], [0.756, 2.679, 18.923], [9.081, 5.34, 18.404], [0.43, 0.651, 20.719], [7.397, 2.356, 22.825], [3.62, 5.854, 24.213], [3.62, 9.353, 24.212], [6.285, 4.106, 23.113], [8.836, 1.016, 16.121], [10.074, 5.83, 20.406], [9.924, 9.22, 20.522], [2.147, 9.355, 22.824], [3.789, 5.17, 18.796], [5.573, 0.587, 20.877], [10.179, 6.225, 12.621], [0.802, 4.096, 21.007], [1.539, 3.924, 15.728], [6.121, 4.123, 20.926], [5.969, 2.627, 18.884], [7.122, 3.326, 14.502], [4.829, 2.462, 20.502], [1.034, 0.605, 23.113], [8.871, 2.355, 24.214], [10.166, 4.11, 24.582], [10.12, 2.362, 22.628], [10.345, 7.162, 15.966], [7.726, 7.605, 24.638], [1.035, 7.605, 23.11], [8.87, 9.355, 24.213], [2.475, 7.603, 24.636], [10.119, 9.364, 22.626], [10.119, 5.864, 22.627], [4.686, 9.227, 20.488], [8.26, 9.771, 19.634], [8.61, 2.302, 19.004], [2.026, 7.75, 19.025], [2.147, 5.853, 22.824], [1.694, 0.699, 18.897], [6.285, 7.605, 23.112], [3.59, 7.427, 20.314], [6.284, 0.604, 23.112], [6.374, 5.982, 18.992], [7.398, 5.854, 22.826], [10.166, 7.61, 24.583], [2.48, 7.53, 17.216], [3.62, 2.354, 24.214], [4.87, 2.361, 22.63], [4.915, 4.109, 24.585], [4.916, 0.606, 24.584], [4.869, 5.864, 22.628], [3.551, 4.116, 21.023], [8.818, 7.413, 20.515], [1.277, 5.886, 14.517], [7.517, 0.831, 14.027], [9.439, 4.866, 15.135], [9.512, 9.774, 13.56], [7.362, 4.032, 16.987], [6.921, 0.588, 17.858], [8.275, 7.957, 17.515], [4.617, 6.385, 16.892], [5.847, 1.812, 16.03], [7.065, 9.522, 15.582], [7.364, 6.889, 15.042], [1.166, 5.821, 19.134], [0.776, 7.639, 20.948], [10.078, 3.002, 16.702], [7.754, 5.133, 13.114], [3.37, 2.764, 14.879], [10.144, 9.481, 16.24]]}, "structure_after_r2SCAN": {"cell_angstrom": [10.5, 10.5, 30.0], "elements": "O Si O Si O O O Si Si Si Si O O O O O O O Si O O O O O O O O Si Si O O O Si Si Si Si O O O O O Si O Si Si O O Si O O O Si Si Si O O Si O O O O O O O O O O Si Si O O Si O O O Hf Hf O O O O Hf Hf O O Hf O O O Hf Hf O Hf O O O O O O Hf Hf Hf O Hf Hf O O O O O O O O O Hf Hf Hf O O O O Hf Hf O O O Hf O O Hf O Hf Hf O Hf O O O O Hf O O O O O O Ac Ac O O O Ac O Sr O O O O O Ac Ac Sr Ac", "tags": "0001110010001000011100110010001011000011000011100001111111001111101111101221112211222212211111211122221112111111111222212222221111212121221222221111111111111111111", "positions_angstrom": [[5.39, 8.342, 5.993], [2.246, 3.444, 6.077], [2.34, 6.485, 8.061], [2.567, 8.83, 11.591], [9.121, 4.979, 10.759], [6.192, 8.658, 13.074], [1.194, 2.421, 5.359], [0.856, 8.887, 6.575], [8.983, 3.98, 9.465], [4.861, 2.137, 6.691], [2.404, 6.354, 6.432], [0.125, 1.775, 7.684], [9.635, 9.256, 10.568], [1.341, 10.381, 6.138], [5.27, 7.155, 8.309], [6.27, 3.005, 6.703], [5.158, 4.375, 8.552], [3.73, 3.61, 10.661], [1.807, 1.171, 11.267], [5.782, 6.294, 12.029], [3.773, 2.955, 5.784], [7.704, 4.504, 8.587], [4.852, 8.22, 15.289], [2.849, 4.469, 13.402], [3.962, 6.274, 6.063], [1.108, 8.76, 8.173], [2.568, 8.093, 10.163], [6.443, 4.4, 7.556], [5.823, 9.786, 6.607], [7.312, 9.922, 6.018], [7.49, 0.229, 10.501], [1.628, 7.661, 5.837], [5.84, 3.276, 15.577], [7.452, 1.862, 10.594], [0.986, 2.712, 8.664], [5.941, 8.342, 9.164], [6.418, 5.698, 6.564], [5.719, 9.681, 8.235], [2.85, 10.428, 11.35], [1.091, 8.78, 12.31], [4.353, 1.982, 8.243], [0.433, 1.247, 6.181], [5.031, 0.62, 6.133], [8.786, 10.09, 6.571], [10.261, 9.714, 12.002], [5.291, 8.535, 10.606], [3.663, 8.077, 12.499], [1.553, 7.498, 9.074], [9.752, 8.802, 6.308], [9.444, 0.815, 5.719], [1.853, 4.984, 5.742], [2.653, 3.879, 11.932], [0.139, 5.681, 11.187], [5.232, 7.774, 12.051], [0.339, 0.717, 11.743], [2.298, 2.293, 12.325], [6.294, 8.151, 14.684], [5.986, 2.416, 10.2], [0.121, 3.906, 9.312], [8.699, 10.322, 8.186], [7.557, 8.268, 9.372], [7.805, 2.371, 12.06], [4.514, 4.152, 15.671], [0.408, 6.713, 9.933], [1.707, 1.818, 9.795], [2.088, 3.343, 7.676], [1.423, 4.681, 11.251], [8.38, 9.653, 9.629], [4.71, 3.086, 9.452], [8.608, 2.422, 9.618], [0.826, 0.664, 16.521], [5.295, 6.881, 6.707], [5.363, 7.441, 20.645], [7.072, 0.404, 24.228], [6.744, 9.154, 22.414], [4.153, 5.574, 20.025], [6.708, 7.685, 19.047], [-0.018, 9.102, 18.334], [9.513, 0.409, 24.177], [4.215, 9.16, 22.218], [2.419, 9.583, 19.061], [1.703, 3.985, 18.592], [0.382, 3.904, 22.703], [1.821, 3.903, 24.23], [4.262, 7.408, 24.176], [8.218, 5.654, 23.803], [8.168, 4.012, 20.415], [7.072, 3.904, 24.232], [1.495, 2.154, 22.415], [9.379, 2.375, 20.138], [8.273, 5.993, 16.328], [2.658, 1.89, 18.692], [6.821, 3.888, 18.856], [5.154, 8.893, 18.472], [1.822, 0.403, 24.229], [0.149, 2.359, 18.585], [8.594, 5.057, 18.164], [-0.119, 0.431, 20.377], [6.744, 2.155, 22.416], [2.966, 5.653, 23.804], [2.967, 9.152, 23.803], [5.632, 3.905, 22.704], [8.334, 0.964, 15.754], [9.53, 5.618, 20.038], [9.415, 9.029, 20.102], [1.494, 9.154, 22.415], [3.258, 5.208, 18.266], [4.944, 0.408, 20.501], [10.264, 6.168, 12.662], [0.24, 3.906, 20.516], [1.324, 3.713, 16.57], [5.47, 3.895, 20.564], [5.401, 2.442, 18.497], [6.685, 3.264, 14.201], [4.161, 2.28, 20.039], [0.381, 0.404, 22.704], [8.218, 2.154, 23.805], [9.513, 3.909, 24.174], [9.467, 2.161, 22.219], [9.882, 7.046, 16.093], [7.073, 7.404, 24.229], [0.382, 7.404, 22.701], [8.217, 9.154, 23.804], [1.822, 7.402, 24.227], [9.466, 9.163, 22.218], [9.465, 5.663, 22.218], [4.052, 9.058, 20.097], [7.736, 9.562, 19.229], [8.035, 2.095, 18.652], [1.494, 7.582, 18.547], [1.494, 5.652, 22.415], [1.154, 0.538, 18.443], [5.631, 7.404, 22.703], [2.957, 7.262, 19.921], [5.631, 0.403, 22.703], [5.836, 5.747, 18.746], [6.744, 5.653, 22.417], [9.513, 7.409, 24.174], [2.113, 7.362, 16.743], [2.967, 2.153, 23.805], [4.217, 2.16, 22.221], [4.262, 3.908, 24.176], [4.263, 0.406, 24.175], [4.215, 5.663, 22.22], [2.894, 3.909, 20.31], [8.281, 7.226, 20.19], [1.055, 5.675, 14.912], [7.023, 0.733, 13.683], [9.247, 4.717, 14.998], [9.287, 9.785, 13.252], [6.93, 3.879, 16.69], [6.391, 0.359, 17.491], [7.351, 7.516, 17.219], [4.459, 6.39, 16.581], [5.356, 1.675, 15.634], [7.263, 9.31, 15.284], [7.026, 6.64, 14.741], [0.586, 5.745, 18.706], [0.223, 7.467, 20.546], [9.467, 2.8, 16.511], [7.64, 4.99, 12.892], [2.944, 2.462, 15.218], [9.714, 9.397, 15.698]]}, "run_times": ["melt and quench of 2 cells with the learned potential PET-MAD, 64 runs (163 atoms): 2,123 to 6,211 s each on 4 vCPUs (AMD EPYC, Intel Xeon).", "r²SCAN relaxation, 128 runs (163 atoms): 343 to 2,501 s each on 16 vCPUs (AMD EPYC, Intel Xeon).", "HSE06 single point, 4 runs (163 atoms): 776 to 2,224 s each on 16 vCPUs (AMD EPYC, Intel Xeon)."]}